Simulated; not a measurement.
{"formula": "Rh5AuAl4", "space_group": "P4/mmm", "property": "relaxed structure and formation energy", "method": {"name": "r²SCAN", "program": "dft", "known_error": "On alloys and other crystals with few anions or none in our tests, it missed measured formation enthalpies by 0.05 eV per atom and volumes by 1.5% on average. Its competing phases and elements may have used any of our builds. Put on one zero, their energies agreed within 0.13 meV per atom in nine of ten, but about one magnetic run in fifty ended in another state."}, "notes": ["A learned potential took the relaxation's first steps, and DFT finished it. No distortion of lower symmetry was looked for, except any that an order of spins or orbitals brings, so the crystal may be unstable against one.", "The values with spin–orbit coupling rest on a further run, with no atom moved. All the others leave it out.", "The hull is built from a list of measured and predicted phases of these elements, in the same method. Most of those were relaxed by a learned potential and then loosely by DFT, which in a few left the potential's cell as it was.", "In our tests the cohesive energies of 22 transition metals missed by 0.4 eV per atom on average, and a compound carries its elements' errors in proportion.", "The states at the Fermi level are averaged over about 0.1 eV.", "A label such as Rh1 counts that element's sites, in the structure's order.", "The formation energy is relative to fcc Rh, fcc Au and fcc Al.", "Our list of phases has no other structure of this formula, so none was compared."], "values": {"formation_energy_eV_per_atom": -0.924, "energy_above_hull_meV_per_atom": 9, "cohesive_energy_eV_per_atom": 5.42, "band_gap_eV": 0.0, "states_at_fermi_level_per_eV_per_atom": 0.3, "unenhanced_sommerfeld_coefficient_mJ_per_K2_per_mol_of_atoms": 0.71, "density_g_per_cm3": 9.91, "volume_Å3_per_atom": 13.73, "magnetic_order": "none", "formation_energy_with_spin_orbit_eV_per_atom": -0.923, "band_gap_with_spin_orbit_eV": 0.0, "states_at_fermi_level_with_spin_orbit_per_eV_per_atom": 0.3, "dimensions_of_bonding": 3, "is_polar": false, "nearest_neighbours_Å": {"Rh–Al": 2.49, "Rh–Au": 2.84}, "neighbours": {"Rh1": "8 Al at 2.58 Å and 6 Rh (2 at 2.96 and 4 at 2.97 Å)", "Rh2": "8 Al (4 at 2.55 and 4 at 2.63 Å) and 6 Rh (1 at 2.92, 1 at 2.96 and 4 at 2.97 Å)", "Rh3": "4 Al at 2.49 Å, 4 Au at 2.84 Å and 5 Rh (1 at 2.92 and 4 at 2.97 Å)", "Au": "8 Rh at 2.84 Å and 4 Au at 2.97 Å", "Al1": "8 Rh (4 at 2.55 and 4 at 2.58 Å) and 6 Al (4 at 2.97, 1 at 3.01 and 1 at 3.03 Å)", "Al2": "8 Rh (4 at 2.49 and 4 at 2.63 Å) and 5 Al (4 at 2.97 and 1 at 3.03 Å)"}, "shortest_distances_of_other_pairs_Å": {"Au–Al": 3.26}, "lowest_mixture_of_other_formulas": [{"formula": "RhAl", "space_group": "Pm-3m", "share_of_atoms": 0.8, "formation_energy_eV_per_atom": -1.167, "structure_is_from": "the Materials Project"}, {"formula": "Au", "share_of_atoms": 0.1}, {"formula": "Rh", "share_of_atoms": 0.1}], "energy_above_that_mixture_meV_per_atom": 9}, "structure": {"cell": {"a": 2.968, "c": 15.594}, "sites": [["Rh", "1a", 0, 0, 0], ["Rh", "2g", 0, 0, 0.1895], ["Rh", "2g", 0, 0, 0.3771], ["Au", "1d", 0.5, 0.5, 0.5], ["Al", "2h", 0.5, 0.5, 0.0967], ["Al", "2h", 0.5, 0.5, 0.2908]], "relaxed_in": "r²SCAN", "before_relaxation": {"source": "a calculated one from the Alexandria database", "space_group": "P4/mmm", "cell": {"a": 2.994, "c": 15.719}, "sites": [["Rh", "1a", 0, 0, 0], ["Rh", "2g", 0, 0, 0.1896], ["Rh", "2g", 0, 0, 0.3775], ["Au", "1d", 0.5, 0.5, 0.5], ["Al", "2h", 0.5, 0.5, 0.0968], ["Al", "2h", 0.5, 0.5, 0.2909]]}}, "notes_on_the_results": {"notes": ["No lower state came from starting with parallel or opposed spins."]}, "run_times": {"relaxation_and_ground_state": ["The learned potential PET-MAD, first guess at the structure, which DFT may not use (10 atoms): 15 s on 4 vCPUs (AMD EPYC).", "r²SCAN single point, 7 runs (10 atoms): from 10 s (288 k-points, light settings) to 25 s (288 k-points, spin-polarised, light settings) on 4 vCPUs (AMD EPYC), summing to 1.9 min.", "r²SCAN single point, 4 runs (20 atoms, 144 k-points, spin-polarised, light settings): 10 to 18 s each on 16 vCPUs (AMD EPYC), summing to 49 s.", "r²SCAN relaxation (10 atoms, 324 k-points, 5 steps): 7 s on 16 vCPUs (AMD EPYC).", "r²SCAN single point with band energies (10 atoms, 507 k-points, bands at 169 k-points): 9 s on 16 vCPUs (AMD EPYC).", "r²SCAN single point with density of states (10 atoms, 162 k-points, 1,296-point k-mesh for the density of states): 18 s on 4 vCPUs (AMD EPYC).", "r²SCAN+SOC single point with density of states (10 atoms, 162 k-points, 1,296-point k-mesh for the density of states): 22 s on 16 vCPUs (AMD EPYC).", "Together these used 33 vCPU-minutes."]}}